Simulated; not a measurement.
{"material": "amorphous Hf₀.₉Sc₀.₁O₁.₉₅ on GaP", "family": "amorphous insulators on silicon, germanium and other cubic channels", "design": {"channel": "GaP", "host": "Hf", "guest": "Sc", "share": 0.1, "nitrogen": 0}, "what": "one periodic stack of amorphous Hf₀.₉Sc₀.₁O₁.₉₅ and GaP(001), with two interfaces", "formula": "Ga48Hf36Sc4O90P40", "method": "A stack is periodic, with two abrupt interfaces on GaP(001), and has no native oxide, interlayer, hydrogen or fixed charge. Both of the channel's faces end in Ga. The insulator has just enough extra anions to take the electrons of the faces' cut bonds. The insulator was melted and quenched between the faces by the learned potential PET-MAD, with every mass set to 25 u, under restraints that keep the channel whole, its back bonds free of anions, the anions apart and the film unpolarised. Then r²SCAN relaxed it for up to about eight steps at one k-point, with the channel's inner planes held, and lined up the two sides by the potentials at their atoms. The insulator's edges are medians over 6 cells of the glass alone, which PET-MAD quenched and r²SCAN relaxed. They are from PBE0 with 1/ε∞ of exact exchange, in one snapshot of PET-MAD's zero-point and 300 K vibrations. The channel's edges are HSE06's at r²SCAN's lattice, with the valence edge raised as spin–orbit coupling raises r²SCAN's. The code is our DFT code, but for the channel's lattice and spin–orbit shift and the glass's ε∞, which are VASP's.", "check_against_measurements": {"summary": "This method failed its check, against internal photoemission from one group on 12 channels and photoemission from seven groups on silicon. Between channels, a change in the insulator's conduction edge over the channel's valence edge was 0.68 eV off (root mean square), where 0.5 was allowed and predicting no change gives 0.70. A change of insulator was 0.69 eV off for electrons, against 0.64, and 0.87 for holes, against 0.92. Without silica, both were about twice as far off as predicting no change. Against internal photoemission, the conduction edges of insulators other than silica lay 0.5 eV too low on silicon, on average, and 0.5 eV too high on germanium. Barriers for holes were 0.7 eV too high on average, and Al₂O₃'s and HfO₂'s on silicon 0.9 to 2.3 eV too high. Nine of the alloy channels weren't compared, SiGe among them. The channel's gap, which the barrier for electrons subtracts, is unchecked, as are the density, the permittivity and the bonds.", "properties": {}}, "caveats": ["The potential feels no long-range field, and it sets where the ions near the interface end up, and so the interface's dipole. Melting eight pairs again in r²SCAN moved their mean barriers by up to 0.7 eV, and the standard errors leave that out.", "A stack has a gap if r²SCAN gives it over 0.3 eV at its one k-point. The others are averaged in, and the mean is unsound if they are the majority.", "By our own rule, a cell is partly crystallised if its cations' strongest Bragg peak is over half a perfect crystal's. Glassy ones have 0.15 to 0.4 of it, and some lie between.", "The hybrid's gaps of these glasses can miss those of real films by about 2 eV either way. Silica's is 9.9 eV against a measured 8.9 (Afanas'ev and Stesmans, 2000)."], "this_stack": {"electron_barrier_ev": 1.833, "hole_barrier_ev": 1.99, "r2scan_gap_at_one_k_point_ev": 2.43}, "mean_of_all_stacks": {"electron_barrier_ev": 1.496, "hole_barrier_ev": 2.329, "percent_with_a_gap": 100.0}, "partly_crystallised": false, "strongest_bragg_peak_of_the_cations": 0.358, "mean_atom_of_the_channel_faces": {"bonds_to_insulator_anions": 2.0, "bonds_to_insulator_cations": 0.0, "bonds_along_the_face": 0.0, "share_with_under_four_bonds": 0.0}, "largest_force_left_ev_angstrom": 0.132, "quench_ps": 13.8, "structure_from_learned_potential": {"lattice_angstrom": [[10.9, 0.0, 0.0], [0.0, 10.9, 0.0], [0.0, 0.0, 29.374]], "sites_fractional": [["Ga", 0.0117, 0.0136, 0.4637], ["Ga", 0.2403, 0.2349, 0.4608], ["Ga", 0.9892, 0.4828, 0.4653], ["Ga", 0.2641, 0.7651, 0.4636], ["Ga", 0.4906, 0.9926, 0.467], ["Ga", 0.7627, 0.2555, 0.4744], ["Ga", 0.5247, 0.5178, 0.465], ["Ga", 0.7403, 0.7357, 0.4645], ["P", 0.1242, 0.3737, 0.4178], ["P", 0.3733, 0.1168, 0.4171], ["P", 0.1228, 0.8734, 0.419], ["P", 0.3759, 0.6219, 0.4203], ["P", 0.6289, 0.3684, 0.4228], ["P", 0.8682, 0.124, 0.4215], ["P", 0.6243, 0.8737, 0.4202], ["P", 0.8752, 0.6195, 0.4193], ["Ga", 0.996, 0.2488, 0.3723], ["Ga", 0.2483, 0.9977, 0.3705], ["Ga", 0.9972, 0.7468, 0.372], ["Ga", 0.2496, 0.4991, 0.372], ["Ga", 0.4994, 0.2483, 0.3733], ["Ga", 0.7474, 0.9981, 0.3727], ["Ga", 0.5004, 0.7501, 0.3723], ["Ga", 0.7493, 0.4951, 0.3724], ["P", 0.125, 0.125, 0.3247], ["P", 0.375, 0.375, 0.3247], ["P", 0.125, 0.625, 0.3247], ["P", 0.375, 0.875, 0.3247], ["P", 0.625, 0.125, 0.3247], ["P", 0.875, 0.375, 0.3247], ["P", 0.625, 0.625, 0.3247], ["P", 0.875, 0.875, 0.3247], ["Ga", 0.0, 0.0, 0.2783], ["Ga", 0.25, 0.25, 0.2783], ["Ga", 0.0, 0.5, 0.2783], ["Ga", 0.25, 0.75, 0.2783], ["Ga", 0.5, 0.0, 0.2783], ["Ga", 0.75, 0.25, 0.2783], ["Ga", 0.5, 0.5, 0.2783], ["Ga", 0.75, 0.75, 0.2783], ["P", 0.125, 0.375, 0.2319], ["P", 0.375, 0.125, 0.2319], ["P", 0.125, 0.875, 0.2319], ["P", 0.375, 0.625, 0.2319], ["P", 0.625, 0.375, 0.2319], ["P", 0.875, 0.125, 0.2319], ["P", 0.625, 0.875, 0.2319], ["P", 0.875, 0.625, 0.2319], ["Ga", 0.0, 0.25, 0.1855], ["Ga", 0.25, 0.0, 0.1855], ["Ga", 0.0, 0.75, 0.1855], ["Ga", 0.25, 0.5, 0.1855], ["Ga", 0.5, 0.25, 0.1855], ["Ga", 0.75, 0.0, 0.1855], ["Ga", 0.5, 0.75, 0.1855], ["Ga", 0.75, 0.5, 0.1855], ["P", 0.125, 0.125, 0.1392], ["P", 0.375, 0.375, 0.1392], ["P", 0.125, 0.625, 0.1392], ["P", 0.375, 0.875, 0.1392], ["P", 0.625, 0.125, 0.1392], ["P", 0.875, 0.375, 0.1392], ["P", 0.625, 0.625, 0.1392], ["P", 0.875, 0.875, 0.1392], ["Ga", 0.9961, 0.0059, 0.0916], ["Ga", 0.2514, 0.247, 0.0903], ["Ga", 0.0014, 0.4952, 0.0896], ["Ga", 0.25, 0.7482, 0.095], ["Ga", 0.5015, 0.0024, 0.0912], ["Ga", 0.7502, 0.253, 0.0924], ["Ga", 0.4999, 0.497, 0.0939], ["Ga", 0.7539, 0.7517, 0.0922], ["P", 0.1281, 0.3664, 0.0414], ["P", 0.3754, 0.1239, 0.0404], ["P", 0.1236, 0.8724, 0.0489], ["P", 0.3752, 0.6226, 0.0504], ["P", 0.6203, 0.3731, 0.045], ["P", 0.8807, 0.1425, 0.0438], ["P", 0.6402, 0.8874, 0.0463], ["P", 0.8707, 0.6238, 0.0428], ["Ga", 0.0043, 0.252, 0.9876], ["Ga", 0.2727, 0.9592, 0.0027], ["Ga", 0.0207, 0.7319, 0.0021], ["Ga", 0.2479, 0.5086, 0.0017], ["Ga", 0.5154, 0.2411, 0.9941], ["Ga", 0.7444, 0.0378, 0.998], ["Ga", 0.5083, 0.751, 0.0113], ["Ga", 0.718, 0.5203, 0.0001], ["O", 0.6285, 0.019, 0.8626], ["O", 0.927, 0.3627, 0.8267], ["Hf", 0.4003, 0.8932, 0.9123], ["O", 0.586, 0.2551, 0.7072], ["Hf", 0.3937, 0.3628, 0.5599], ["Hf", 0.8489, 0.4048, 0.8909], ["O", 0.7343, 0.2667, 0.8822], ["O", 0.1263, 0.0419, 0.8679], ["O", 0.4127, 0.5615, 0.7863], ["O", 0.242, 0.4836, 0.6745], ["Hf", 0.0732, 0.4788, 0.8148], ["Hf", 0.6096, 0.5961, 0.8009], ["O", 0.7401, 0.5362, 0.6646], ["Hf", 0.3719, 0.4148, 0.8875], ["Sc", 0.3524, 0.8819, 0.7178], ["O", 0.7718, 0.5144, 0.5631], ["Hf", 0.744, 0.9002, 0.8971], ["O", 0.0351, 0.788, 0.9426], ["O", 0.6074, 0.4194, 0.7761], ["Hf", 0.3465, 0.7003, 0.8279], ["O", 0.1371, 0.3524, 0.7685], ["O", 0.0265, 0.518, 0.526], ["Hf", 0.6329, 0.1252, 0.5684], ["O", 0.9952, 0.1401, 0.7717], ["Sc", 0.2348, 0.1423, 0.9087], ["O", 0.5192, 0.7649, 0.8093], ["O", 0.9378, 0.8419, 0.6913], ["O", 0.1295, 0.1274, 0.4916], ["O", 0.9443, 0.6172, 0.7001], ["Hf", 0.332, 0.8325, 0.5604], ["Hf", 0.0886, 0.0925, 0.5582], ["O", 0.0806, 0.1278, 0.9554], ["O", 0.8186, 0.3804, 0.7287], ["O", 0.76, 0.9406, 0.7555], ["O", 0.7411, 0.5612, 0.8513], ["O", 0.6703, 0.1458, 0.7817], ["O", 0.9622, 0.6219, 0.7954], ["Sc", 0.8409, 0.2505, 0.7765], ["Hf", 0.9302, 0.9884, 0.7382], ["O", 0.5752, 0.8156, 0.9139], ["O", 0.7445, 0.8075, 0.8321], ["O", 0.1103, 0.7657, 0.8566], ["Hf", 0.8973, 0.1622, 0.6458], ["O", 0.4989, 0.5052, 0.6076], ["Hf", 0.1632, 0.1924, 0.7343], ["O", 0.8277, 0.134, 0.7099], ["O", 0.328, 0.3184, 0.5019], ["O", 0.6832, 0.8818, 0.6791], ["O", 0.1704, 0.5735, 0.7627], ["O", 0.5754, 0.0913, 0.5052], ["O", 0.0306, 0.3002, 0.68], ["O", 0.5977, 0.6351, 0.9791], ["O", 0.2578, 0.2208, 0.6718], ["O", 0.27, 0.9712, 0.6665], ["O", 0.8248, 0.7722, 0.5155], ["Hf", 0.8592, 0.8619, 0.5693], ["Hf", 0.03, 0.9641, 0.9222], ["Hf", 0.1143, 0.6188, 0.5739], ["O", 0.5001, 0.566, 0.8695], ["O", 0.2373, 0.3, 0.8804], ["O", 0.7585, 0.2381, 0.5398], ["Hf", 0.9156, 0.7219, 0.8512], ["O", 0.2532, 0.7127, 0.6081], ["Hf", 0.6155, 0.5981, 0.5635], ["O", 0.8408, 0.98, 0.9498], ["O", 0.2347, 0.5387, 0.8527], ["O", 0.9181, 0.9138, 0.8706], ["O", 0.414, 0.0799, 0.9102], ["O", 0.2884, 0.4975, 0.9409], ["Hf", 0.3097, 0.4594, 0.7411], ["O", 0.8318, 0.333, 0.627], ["O", 0.3738, 0.8791, 0.4934], ["Hf", 0.1639, 0.3432, 0.631], ["O", 0.21, 0.7177, 0.5217], ["O", 0.2647, 0.7926, 0.7751], ["O", 0.2472, 0.2161, 0.5847], ["O", 0.4466, 0.7637, 0.669], ["Hf", 0.6457, 0.0706, 0.705], ["O", 0.0221, 0.483, 0.614], ["Hf", 0.0992, 0.8958, 0.6488], ["O", 0.2317, 0.0404, 0.7633], ["Hf", 0.3778, 0.5987, 0.6445], ["O", 0.9654, 0.98, 0.5237], ["O", 0.3401, 0.8996, 0.8466], ["O", 0.8023, 0.7271, 0.9118], ["Sc", 0.5196, 0.2551, 0.7797], ["O", 0.5134, 0.4663, 0.5248], ["O", 0.4769, 0.3142, 0.9378], ["Hf", 0.065, 0.711, 0.7404], ["O", 0.5059, 0.0321, 0.6601], ["O", 0.7226, 0.1182, 0.634], ["O", 0.226, 0.9549, 0.9414], ["O", 0.7201, 0.735, 0.6129], ["O", 0.6863, 0.6463, 0.741], ["O", 0.9605, 0.0091, 0.6079], ["Hf", 0.354, 0.0975, 0.6271], ["O", 0.0093, 0.7637, 0.5974], ["Hf", 0.6237, 0.9295, 0.7995], ["Hf", 0.8928, 0.3883, 0.5614], ["O", 0.256, 0.4711, 0.5867], ["O", 0.4625, 0.5077, 0.6998], ["O", 0.1266, 0.6134, 0.9812], ["O", 0.0501, 0.0542, 0.6872], ["O", 0.4413, 0.9724, 0.583], ["O", 0.4828, 0.286, 0.8482], ["O", 0.5069, 0.9767, 0.7482], ["O", 0.4025, 0.8581, 0.9829], ["O", 0.4872, 0.7393, 0.5777], ["Hf", 0.158, 0.6408, 0.9112], ["O", 0.8919, 0.36, 0.4901], ["O", 0.628, 0.1312, 0.9661], ["O", 0.1985, 0.9632, 0.5853], ["O", 0.3214, 0.7236, 0.9009], ["O", 0.4874, 0.2247, 0.5919], ["O", 0.3505, 0.2841, 0.754], ["Hf", 0.5708, 0.8668, 0.6249], ["O", 0.6194, 0.6432, 0.493], ["O", 0.6928, 0.9471, 0.5752], ["O", 0.022, 0.8652, 0.7791], ["O", 0.7331, 0.4866, 0.9388], ["O", 0.1763, 0.7758, 0.6926], ["O", 0.9416, 0.3451, 0.943], ["Hf", 0.575, 0.1873, 0.8944], ["Hf", 0.7763, 0.7171, 0.6853], ["Hf", 0.1767, 0.932, 0.8151], ["O", 0.9978, 0.5571, 0.8816], ["Hf", 0.6335, 0.4322, 0.7078], ["O", 0.0167, 0.2419, 0.5882], ["Hf", 0.6412, 0.6309, 0.9094], ["Hf", 0.9085, 0.4492, 0.6743]]}, "structure_after_r2scan": {"lattice_angstrom": [[10.9, 0.0, 0.0], [0.0, 10.9, 0.0], [0.0, 0.0, 29.374]], "sites_fractional": [["Ga", 0.0133, 0.0165, 0.4633], ["Ga", 0.2404, 0.2376, 0.4605], ["Ga", 0.9894, 0.4848, 0.4647], ["Ga", 0.2639, 0.7673, 0.4628], ["Ga", 0.4909, 0.9943, 0.4664], ["Ga", 0.7628, 0.2573, 0.4738], ["Ga", 0.5249, 0.5197, 0.4645], ["Ga", 0.7411, 0.7376, 0.464], ["P", 0.1242, 0.3754, 0.4173], ["P", 0.3735, 0.119, 0.4168], ["P", 0.1227, 0.8755, 0.4183], ["P", 0.3759, 0.6235, 0.42], ["P", 0.6292, 0.3701, 0.4222], ["P", 0.8689, 0.1253, 0.4209], ["P", 0.6245, 0.8752, 0.4197], ["P", 0.8754, 0.6212, 0.4187], ["Ga", 0.9964, 0.2495, 0.3723], ["Ga", 0.249, 0.9987, 0.3705], ["Ga", 0.9979, 0.7478, 0.3717], ["Ga", 0.2505, 0.4999, 0.3718], ["Ga", 0.5002, 0.2495, 0.3731], ["Ga", 0.7481, 0.9989, 0.3725], ["Ga", 0.5008, 0.7505, 0.3723], ["Ga", 0.7496, 0.4959, 0.3723], ["P", 0.125, 0.125, 0.3247], ["P", 0.375, 0.375, 0.3247], ["P", 0.125, 0.625, 0.3247], ["P", 0.375, 0.875, 0.3247], ["P", 0.625, 0.125, 0.3247], ["P", 0.875, 0.375, 0.3247], ["P", 0.625, 0.625, 0.3247], ["P", 0.875, 0.875, 0.3247], ["Ga", 0.0, 0.0, 0.2783], ["Ga", 0.25, 0.25, 0.2783], ["Ga", 0.0, 0.5, 0.2783], ["Ga", 0.25, 0.75, 0.2783], ["Ga", 0.5, 0.0, 0.2783], ["Ga", 0.75, 0.25, 0.2783], ["Ga", 0.5, 0.5, 0.2783], ["Ga", 0.75, 0.75, 0.2783], ["P", 0.125, 0.375, 0.2319], ["P", 0.375, 0.125, 0.2319], ["P", 0.125, 0.875, 0.2319], ["P", 0.375, 0.625, 0.2319], ["P", 0.625, 0.375, 0.2319], ["P", 0.875, 0.125, 0.2319], ["P", 0.625, 0.875, 0.2319], ["P", 0.875, 0.625, 0.2319], ["Ga", 0.0, 0.25, 0.1855], ["Ga", 0.25, 0.0, 0.1855], ["Ga", 0.0, 0.75, 0.1855], ["Ga", 0.25, 0.5, 0.1855], ["Ga", 0.5, 0.25, 0.1855], ["Ga", 0.75, 0.0, 0.1855], ["Ga", 0.5, 0.75, 0.1855], ["Ga", 0.75, 0.5, 0.1855], ["P", 0.125, 0.125, 0.1392], ["P", 0.375, 0.375, 0.1392], ["P", 0.125, 0.625, 0.1392], ["P", 0.375, 0.875, 0.1392], ["P", 0.625, 0.125, 0.1392], ["P", 0.875, 0.375, 0.1392], ["P", 0.625, 0.625, 0.1392], ["P", 0.875, 0.875, 0.1392], ["Ga", 0.9958, 0.0061, 0.0915], ["Ga", 0.25, 0.2481, 0.0901], ["Ga", 0.0005, 0.4967, 0.0894], ["Ga", 0.2483, 0.7493, 0.0945], ["Ga", 0.501, 0.003, 0.091], ["Ga", 0.7495, 0.2535, 0.092], ["Ga", 0.4992, 0.4976, 0.0936], ["Ga", 0.7528, 0.7526, 0.0919], ["P", 0.1265, 0.3683, 0.041], ["P", 0.3743, 0.1246, 0.0402], ["P", 0.121, 0.8724, 0.0478], ["P", 0.374, 0.6235, 0.0498], ["P", 0.6192, 0.3736, 0.0444], ["P", 0.8801, 0.1428, 0.0434], ["P", 0.6395, 0.8888, 0.0456], ["P", 0.8689, 0.6242, 0.0422], ["Ga", 0.0012, 0.2547, 0.9868], ["Ga", 0.2709, 0.9608, 0.002], ["Ga", 0.0173, 0.7325, 0.0002], ["Ga", 0.2462, 0.5109, 0.0006], ["Ga", 0.5133, 0.2421, 0.9932], ["Ga", 0.7422, 0.04, 0.9971], ["Ga", 0.5062, 0.753, 0.0106], ["Ga", 0.7151, 0.5216, 0.9991], ["O", 0.625, 0.0228, 0.8616], ["O", 0.9224, 0.3698, 0.8248], ["Hf", 0.398, 0.8956, 0.9116], ["O", 0.5823, 0.2611, 0.7059], ["Hf", 0.3905, 0.3679, 0.559], ["Hf", 0.8457, 0.4077, 0.8896], ["O", 0.7317, 0.2701, 0.8803], ["O", 0.1234, 0.0451, 0.868], ["O", 0.4093, 0.5643, 0.7853], ["O", 0.2372, 0.4874, 0.6737], ["Hf", 0.0687, 0.4864, 0.8138], ["Hf", 0.6059, 0.5988, 0.8002], ["O", 0.736, 0.5422, 0.6632], ["Hf", 0.3707, 0.4175, 0.8866], ["Sc", 0.3538, 0.8805, 0.7157], ["O", 0.7706, 0.5203, 0.561], ["Hf", 0.7408, 0.9039, 0.8962], ["O", 0.0328, 0.7885, 0.9404], ["O", 0.6047, 0.4234, 0.775], ["Hf", 0.342, 0.7043, 0.8261], ["O", 0.1345, 0.3615, 0.767], ["O", 0.0259, 0.5222, 0.525], ["Hf", 0.6297, 0.1302, 0.5675], ["O", 0.9887, 0.1495, 0.7698], ["Sc", 0.2322, 0.1456, 0.9093], ["O", 0.5155, 0.7676, 0.8074], ["O", 0.9341, 0.8491, 0.6901], ["O", 0.13, 0.1298, 0.4909], ["O", 0.9397, 0.6236, 0.6994], ["Hf", 0.3309, 0.8379, 0.5592], ["Hf", 0.0882, 0.0989, 0.5579], ["O", 0.0785, 0.1302, 0.9552], ["O", 0.8144, 0.3845, 0.7267], ["O", 0.7567, 0.9437, 0.7547], ["O", 0.7379, 0.5657, 0.8505], ["O", 0.6645, 0.1487, 0.7797], ["O", 0.9582, 0.6304, 0.7946], ["Sc", 0.8347, 0.2567, 0.7755], ["Hf", 0.9266, 0.9945, 0.7371], ["O", 0.5725, 0.8185, 0.9131], ["O", 0.7413, 0.8127, 0.8316], ["O", 0.1099, 0.7681, 0.8546], ["Hf", 0.8936, 0.1692, 0.6446], ["O", 0.4952, 0.5118, 0.6063], ["Hf", 0.1584, 0.1995, 0.7337], ["O", 0.8228, 0.1369, 0.708], ["O", 0.328, 0.3251, 0.5003], ["O", 0.6817, 0.8887, 0.6771], ["O", 0.1673, 0.582, 0.7621], ["O", 0.5761, 0.0951, 0.5034], ["O", 0.0257, 0.3065, 0.6787], ["O", 0.5951, 0.6365, 0.9785], ["O", 0.2531, 0.2251, 0.6702], ["O", 0.2692, 0.9753, 0.6664], ["O", 0.8256, 0.779, 0.5144], ["Hf", 0.8595, 0.8695, 0.568], ["Hf", 0.0277, 0.967, 0.9218], ["Hf", 0.1124, 0.6248, 0.5731], ["O", 0.4981, 0.5679, 0.8682], ["O", 0.2369, 0.3019, 0.88], ["O", 0.756, 0.2425, 0.5388], ["Hf", 0.9131, 0.7257, 0.8517], ["O", 0.2536, 0.717, 0.6063], ["Hf", 0.6135, 0.6034, 0.5627], ["O", 0.839, 0.9838, 0.9487], ["O", 0.2321, 0.5408, 0.8515], ["O", 0.916, 0.9157, 0.8701], ["O", 0.4111, 0.0824, 0.9094], ["O", 0.2876, 0.5004, 0.9399], ["Hf", 0.3044, 0.465, 0.7403], ["O", 0.8285, 0.3395, 0.6255], ["O", 0.372, 0.8825, 0.4919], ["Hf", 0.1598, 0.3481, 0.6298], ["O", 0.2077, 0.7228, 0.5206], ["O", 0.2632, 0.7999, 0.7732], ["O", 0.2444, 0.2213, 0.5832], ["O", 0.4452, 0.7663, 0.6667], ["Hf", 0.6416, 0.075, 0.704], ["O", 0.0188, 0.4902, 0.6131], ["Hf", 0.0975, 0.9016, 0.6483], ["O", 0.225, 0.0532, 0.7651], ["Hf", 0.3733, 0.6009, 0.6438], ["O", 0.9655, 0.9847, 0.5229], ["O", 0.3389, 0.9036, 0.8456], ["O", 0.7981, 0.731, 0.9112], ["Sc", 0.5149, 0.2604, 0.7786], ["O", 0.5124, 0.4699, 0.5242], ["O", 0.4748, 0.3166, 0.9371], ["Hf", 0.0608, 0.7179, 0.7396], ["O", 0.5043, 0.0377, 0.6578], ["O", 0.7203, 0.1255, 0.6317], ["O", 0.2234, 0.956, 0.9408], ["O", 0.7166, 0.7387, 0.612], ["O", 0.6805, 0.6495, 0.7397], ["O", 0.9598, 0.0168, 0.6068], ["Hf", 0.351, 0.1019, 0.6261], ["O", 0.0088, 0.7712, 0.5964], ["Hf", 0.6199, 0.9328, 0.7985], ["Hf", 0.8907, 0.3941, 0.5601], ["O", 0.2528, 0.4759, 0.586], ["O", 0.4579, 0.5123, 0.6989], ["O", 0.1252, 0.6154, 0.9801], ["O", 0.0488, 0.0597, 0.6867], ["O", 0.4393, 0.9783, 0.5813], ["O", 0.481, 0.2885, 0.8472], ["O", 0.5047, 0.9769, 0.7459], ["O", 0.4014, 0.8611, 0.9822], ["O", 0.4887, 0.7478, 0.574], ["Hf", 0.157, 0.6431, 0.9101], ["O", 0.8921, 0.3619, 0.4888], ["O", 0.6264, 0.1338, 0.965], ["O", 0.1986, 0.9701, 0.5849], ["O", 0.3193, 0.7267, 0.8994], ["O", 0.4832, 0.2295, 0.5903], ["O", 0.3466, 0.2901, 0.7523], ["Hf", 0.5701, 0.872, 0.6227], ["O", 0.6192, 0.6458, 0.4917], ["O", 0.6923, 0.9528, 0.5738], ["O", 0.023, 0.8745, 0.7772], ["O", 0.7308, 0.4895, 0.9377], ["O", 0.1727, 0.7775, 0.6907], ["O", 0.9389, 0.3462, 0.9414], ["Hf", 0.5724, 0.1903, 0.8937], ["Hf", 0.7721, 0.7228, 0.6845], ["Hf", 0.1758, 0.9381, 0.8147], ["O", 0.9954, 0.5605, 0.8803], ["Hf", 0.6299, 0.4381, 0.7067], ["O", 0.0148, 0.2491, 0.5869], ["Hf", 0.6376, 0.6342, 0.9089], ["Hf", 0.9042, 0.4563, 0.6727]]}, "definitions": "The barrier for holes is the channel's valence edge less the insulator's, and that for electrons is the insulator's conduction edge less the channel's. By our own rule, the glass's valence edge passes over one filled level for every 20 anions, which in oxides usually puts it 0.2 to 0.7 eV under the highest, and with nitrogen can put it further. Its conduction edge passes over up to as many empty levels that are spread over fewer than ten atoms.", "run_times": ["r²SCAN and HSE06 on the channel's crystal in our DFT code (8 atoms): 15 s on 16 vCPUs (AMD EPYC).", "melt, quench and vibrations of the glass with PET-MAD, 6 runs (106 atoms): 2,211 to 2,326 s each on 4 vCPUs (AMD EPYC).", "r²SCAN relaxation of the glass in our DFT code, 6 runs (106 atoms): 157 to 809 s each on 16 vCPUs (AMD EPYC, Intel Xeon).", "levels of the glass in our DFT code, once with HSE06 and twice with dielectric-dependent PBE0, 6 runs (106 atoms): 526 to 819 s each on 16 vCPUs (AMD EPYC, Intel Xeon).", "melt and quench of the insulator on the channel with PET-MAD, 10 runs (218 atoms): 744 to 1,340 s each on 16 vCPUs (AMD EPYC, Intel Xeon).", "r²SCAN relaxation of the stack in our DFT code, 10 runs (218 atoms): 202 to 871 s each on 16 vCPUs (AMD EPYC, Intel Xeon)."]}